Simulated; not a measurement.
{"formula": "Ba2Ag2SbP", "space_group": "P-6m2", "property": "Bader charges", "method": {"name": "r²SCAN+rVV10, with Bader's analysis of the density", "program": "our DFT code", "known_error": "In our tests on over 100 crystals, our DFT code's and VASP's mean charges of an element differed by 0.01 e in the median, and by about 0.3 e at most, in perchlorates, where our DFT code's match a calculation with all the electrons."}, "notes": ["Sites are numbered by element in the order of the structure's list, and are given only where an element's atoms differ by 0.05 e or more.", "A Bader charge is not an oxidation state: in a salt it's usually smaller, and in an alloy it also counts how the atoms share the space.", "Our own script averages the atoms' charges, and gives any maximum of the density on a bond between two like atoms of a non-metal or metalloid to those atoms.", "The values leave out spin–orbit coupling.", "The remaining notes are on the crystal's structure and ground state.", "The ground state's two gaps alone don't show whether spin–orbit coupling has inverted the bands.", "With spin–orbit coupling a gap in r²SCAN+rVV10 is usually too narrow, unless the bands are inverted, so it needn't be nearer the real one than the gap without."], "caution": "The crystal's structure or ground state is in some doubt; see the notes after the results.", "values": {"mean_charges_e": {"Ba": 1.34, "Ag": -0.25, "Sb": -0.93, "P": -1.24}, "charges_of_unlike_sites_e": {"Ag1": -0.13, "Ag2": -0.38}, "mean_basin_volumes_Å3": {"Ba": 27.2, "Ag": 24.8, "Sb": 36.2, "P": 30.9}}, "structure": {"cell": {"a": 4.683, "c": 9.009}, "sites": [["Ba", "2g", 0, 0, 0.2375], ["Ag", "1c", "1/3", "2/3", 0], ["Ag", "1f", "2/3", "1/3", 0.5], ["Sb", "1d", "1/3", "2/3", 0.5], ["P", "1e", "2/3", "1/3", 0]], "relaxed_in": "r²SCAN+rVV10", "starting_structure": "a calculated one from the Open Quantum Materials Database"}, "ground_state": {"method": "r²SCAN+rVV10", "program": "our DFT code", "energy_above_hull_meV_per_atom": 33, "magnetic_order": "none"}, "notes_on_the_results": {"notes": ["The remaining notes are on the crystal's structure and ground state.", "In r²SCAN+rVV10, a gap as narrow as this crystal's is often half the real one, or less."]}, "run_times": {"this_property": ["Our DFT code, r²SCAN+rVV10 single point with Bader charges (6 atoms, 256 k-points): 15 s on 4 vCPUs (AMD EPYC)."]}}